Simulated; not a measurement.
{"formula": "Ti2Fe5AlB2", "space_group": "P4/mbm", "property": "plasma frequency and Fermi velocity", "method": {"name": "r²SCAN", "program": "The DFT code and BoltzTraP2 26.3.1", "known_error": "In our tests on 28 metals, its plasma frequencies missed the measured ones by 13% in the median and were mostly too high, most of all in the magnets Fe and FeSn, at 1.7 and 2.6 times the measured."}, "notes": ["BoltzTraP2 interpolated the bands from 255 irreducible k-points. The sums over the Fermi surface are at 300 K, without spin–orbit coupling. The plasma frequency is Drude's, unscreened. All electrons are taken to have one mean free path λ, which isn't calculated. Correlations that make electrons heavier are left out.", "These are the figures of the magnetic order that is given, and can change much with that order.", "The remaining notes are on the crystal's structure and ground state.", "r²SCAN puts the magnetic metals Cr, Fe and Co too low in energy beside many of their compounds, so one that has been made can seem unstable, most of all where that element is among its competing phases.", "r²SCAN can give a metal moments that are too large, or that the real one lacks, and can choose the wrong order."], "structure": {"cell": {"a": 8.448, "c": 3.013}, "sites": [["Ti", "4g", 0.1751, 0.6751, 0], ["Fe", "2c", 0, 0.5, 0.5], ["Fe", "8j", 0.0685, 0.2196, 0.5], ["Al", "2a", 0, 0, 0], ["B", "4g", 0.3775, 0.8775, 0]], "relaxed_in": "r²SCAN", "starting_structure": "a calculated one from the Alexandria database"}, "values": {"plasma_frequency_eV": 3.13, "rms_fermi_velocity_1e5_m_per_s": 2.64, "resistivity_times_mean_free_path_1e-16_ohm_m2": 16.1, "lowest_plasma_frequency_eV": 1.61, "highest_plasma_frequency_eV": 4.91, "resistivity_times_mean_free_path_along_best_axis_1e-16_ohm_m2": 7.18, "resistivity_times_mean_free_path_along_worst_axis_1e-16_ohm_m2": 42.1, "spin_polarisation_of_current_percent": 38}, "ground_state": {"method": "r²SCAN", "program": "dft", "energy_above_hull_meV_per_atom": 153, "magnetic_order": "ferrimagnetic"}, "notes_on_the_results": {"notes": ["The plasma frequency is 1.61 eV in the ab plane and 4.91 along c, with a root mean square of 3.13.", "The resistivity times λ is 42.1 × 10⁻¹⁶ Ω m² in the ab plane and 7.18 along c, with a harmonic mean of 16.1.", "The mean plasma frequency is 2.59 eV for the majority spin and 1.74 eV for the minority spin, which add in squares. In these sums the two spins have 0.11 and 0.47 states per eV and atom, with root-mean-square velocities of 5.01 and 1.64 × 10⁵ m/s. With one relaxation time, the current's spin polarisation is 38%, in favour of the majority spin."]}, "run_times": {"this_property": ["r²SCAN single point with band energies, 5 runs (20 atoms, 400 k-points, spin-polarised): from 26 s (bands at 51 k-points) to 69 s (bands at 320 k-points) on 16 vCPUs, summing to 4.0 min.", "BoltzTraP2, band interpolation and Boltzmann transport, 3 runs (20 atoms, 27 bands): from 7 s (51 irreducible k-points) to 10 s (255 irreducible k-points) on 4 vCPUs (AMD EPYC), summing to 24 s.", "Together these used 66 vCPU-minutes."]}}